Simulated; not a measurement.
{"formula": "CoC2O4·2H2O", "space_group": "C2/c", "property": "relaxed structure and formation energy", "method": {"name": "r²SCAN+U+rVV10 (U = 2.3 eV on Co)", "program": "dft", "known_error": "On molecular and organic crystals with hydrogen in our tests, none with a Hubbard U, it put 14 formation energies 0.1 eV per atom below their measured enthalpies, and made volumes 5% too small, on average. Its competing phases and elements may have used one too. Put on one zero, their energies agreed within 0.13 meV per atom in nine of ten, but about one magnetic run in fifty ended in another state."}, "notes": ["The hull is built from a list of measured and predicted phases of these elements, in the same method. Most of those were relaxed by a learned potential and then loosely by DFT, which in a few left the potential's cell as it was.", "The energies of the metals with a U, and of O₂, F₂ and Cl₂, each have a shift that is fitted to measured formation enthalpies.", "The formation energy leaves out zero-point energy, which matters with so much hydrogen.", "A label such as H1 counts that element's sites, in the structure's order.", "The formation energy is relative to Co's fitted energy, H₂ molecules, graphite and O₂'s fitted energy.", "Our list of phases has no other structure of this formula, so none was compared.", "Its gap is called direct or indirect in the zone of the magnetic cell, which is twice as large as the crystal's primitive cell and folds its bands.", "In our tests on oxides, the gap in r²SCAN with a U missed measured ones by 0.5 eV on average, and was about as often too wide as too narrow.", "r²SCAN+U+rVV10 can choose the wrong magnetic order, or give one to a crystal that really has none."], "caution": "Some of these results are doubtful; see the notes after them.", "values": {"formation_energy_eV_per_atom": -1.203, "energy_above_hull_meV_per_atom": 41, "band_gap_eV": 3.03, "gap_is_direct": false, "least_direct_gap_eV": 3.07, "density_g_per_cm3": 2.61, "volume_Å3_per_atom": 8.95, "magnetic_order": "antiferromagnetic", "kind_of_order_is_decided_in_this_method": true, "net_moment_μB_per_formula_unit": 0.0, "dimensions_of_bonding": 1, "is_polar": false, "nearest_neighbours_Å": {"H–O": 0.98, "C–O": 1.25, "Co–O": 2.08}, "neighbours": {"Co": "6 O (2 at 2.08, 2 at 2.09 and 2 at 2.10 Å) [CoO₆ octahedron, angles 80 to 100°]", "H1 and H2": "1 O at 0.98 Å, facing 1 O at 1.78 to 1.80 Å (O–H···O 157 to 159°)", "C": "2 O at 1.25 and 1.26 Å (126° apart) and 1 C at 1.56 Å", "O1 and O2": "1 C at 1.25 to 1.26 Å and 1 Co at 2.09 to 2.10 Å (C–O–Co 113°)", "O3": "2 H at 0.98 Å (109° apart) and 1 Co at 2.08 Å"}, "lowest_mixture_of_other_formulas": [{"formula": "H2O", "space_group": "R-3", "share_of_atoms": 0.462, "formation_energy_eV_per_atom": -1.085, "structure_is_from": "the Materials Project"}, {"formula": "CoCO3", "space_group": "R-3c", "share_of_atoms": 0.385, "formation_energy_eV_per_atom": -1.506, "structure_is_from": "the Materials Project"}, {"formula": "CO2", "space_group": "Pa-3", "share_of_atoms": 0.115, "formation_energy_eV_per_atom": -1.419, "structure_is_from": "the Materials Project"}, {"formula": "C", "share_of_atoms": 0.038}], "energy_above_that_mixture_meV_per_atom": 41}, "measured": ["Measured at 298 K: a = 11.707 Å, b = 5.449 Å, c = 9.648 Å and β = 126.16° (Bacsa et al., Acta Crystallographica C, 2005; COD 2014666). The relaxed volume is 6.3% smaller. In the measured cell, the relaxed fractional coordinates put every atom within 0.13 Å of its measured place.", "Measured: volume 9.56 Å³/atom (298 K, diffraction)."], "structure": {"cell": {"a": 11.061, "b": 5.441, "c": 9.382, "beta": 124.47}, "sites": [["Co", "4e", 0, 0.0605, 0.25], ["H", "8f", 0.1681, 0.1531, 0.1434], ["H", "8f", 0.2307, 0.3784, 0.6522], ["C", "8f", 0.0511, 0.4382, 0.8505], ["O", "8f", 0.0885, 0.3565, 0.4247], ["O", "8f", 0.0888, 0.2327, 0.9235], ["O", "8f", 0.1837, 0.0559, 0.2403]], "relaxed_in": "r²SCAN+U+rVV10 (U = 2.3 eV on Co)", "before_relaxation": {"source": "a measured one from the Crystallography Open Database", "space_group": "C2/c", "cell": {"a": 11.707, "b": 5.449, "c": 9.648, "beta": 126.16}, "sites": [["Co", "4e", 0, 0.0723, 0.25], ["H", "8f", 0.161, 0.136, 0.141], ["H", "8f", 0.235, 0.389, 0.65], ["C", "8f", 0.0513, 0.4252, 0.8508], ["O", "8f", 0.0873, 0.3672, 0.4232], ["O", "8f", 0.0878, 0.2218, 0.9231], ["O", "8f", 0.1751, 0.0646, 0.2428]]}}, "notes_on_the_results": {"notes": ["DFT reaches this structure both by itself and after a learned potential has taken the relaxation's first steps. No distortion of lower symmetry was looked for, except any that an order of spins or orbitals brings, so the crystal may be unstable against one.", "Its volume ends 6% smaller than in the measured structure from which it began. The calculation leaves out thermal and zero-point expansion.", "The strongest bonds, judged by their lengths, form chains, and the shortest contact between those is H–O at 1.78 Å. Between atoms other than H it is O–O at 2.71 Å.", "Occupations of the d shells' natural orbitals, out of 1 for each spin, with U = 2.3 eV on Co: Co, majority 1.00 × 5 and minority 0.99 × 2, 0.11, 0.10, 0.03.", "The electrons with a U may settle in several states, and this is the lowest that a search found in this cell. The orbitals with a U have less symmetry than the starting structure, and the atoms were free to follow."]}, "run_times": {"relaxation_and_ground_state": ["The learned potential PET-OMat, first guess at the structure, which DFT may not use (26 atoms): 9 s on 4 vCPUs (Intel Xeon).", "r²SCAN+U+rVV10 single point, 10 runs: from 12 s (26 atoms, 48 k-points, light settings) to 40 s (52 atoms, 12 k-points, spin-polarised, light settings) on 4 vCPUs, summing to 4.1 min.", "r²SCAN+U+rVV10 single point, 13 runs (spin-polarised): from 12 s to 71 s (both of those: 26 atoms, 48 k-points) on 16 vCPUs, summing to 4.8 min.", "r²SCAN+U+rVV10 search for the lowest filling of the orbitals (26 atoms, 12 k-points, spin-polarised, light settings): 52 s on 16 vCPUs (AMD EPYC).", "r²SCAN+U+rVV10 search for the lowest filling of the orbitals, 3 runs (spin-polarised, light settings): from 1.9 min (52 atoms, 6 k-points) to 7.4 min (26 atoms, 12 k-points) on 4 vCPUs (Intel Xeon), summing to 13 min.", "r²SCAN+U+rVV10 search for the lowest filling of the orbitals (26 atoms, 12 k-points, spin-polarised, light settings): 16 s on one H100 GPU.", "r²SCAN+U+rVV10 relaxation, 7 runs (26 atoms, spin-polarised): from 12 s (48 k-points, 2 steps) to 73 s (192 k-points, 2 steps) on 16 vCPUs, summing to 3.6 min.", "r²SCAN+U+rVV10 relaxation (52 atoms, 96 k-points, spin-polarised, 3 steps): 7 s on one H100 GPU.", "r²SCAN+U+rVV10 single point with band energies (52 atoms, 96 k-points, bands at 116 k-points, spin-polarised): 8 s on one H100 GPU.", "r²SCAN+U+rVV10 single point with band energies (52 atoms, 96 k-points, bands at 29 k-points, spin-polarised): 3.2 min on 16 vCPUs (AMD EPYC).", "Together these used 4.5 vCPU-hours and 31 s of an H100."]}}